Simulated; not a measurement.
{"formula": "Zr(H2PO4)(PO4)·2H2O", "space_group": "P2_1", "property": "band gap", "method": {"name": "HSE06, without phonons or spin–orbit coupling, but for the values that name the coupling", "program": "dft"}, "notes": ["HSE06's band edges were sought on its k-mesh, at points where the ground state's bands lie at or near their edges, and where its own levels pointed to a narrower gap. So a place that symmetry doesn't fix is usually taken from those bands, and is only rough.", "Coordinates of k are in the reciprocal axes of the conventional cell."], "caution": "The crystal's structure or ground state is in some doubt; see the notes after the results.", "values": {"band_gap_eV": 6.53, "gap_type": "indirect, but nearly direct", "valence_top_at": "Γ", "conduction_bottom_at": "near k = (0, 0.2, 0.5)", "least_direct_gap_eV": 6.54, "least_direct_gap_at": "Γ", "band_gap_with_spin_orbit_eV": 6.51}, "structure": {"cell": {"a": 5.384, "b": 6.604, "c": 12.225, "beta": 101.04}, "sites": [["Zr", "2a", 0.1814, 0.0026, 0.369], ["H", "2a", -0.0576, 0.8523, 0.9711], ["H", "2a", 0.0051, 0.9206, 0.0948], ["H", "2a", 0.1675, 0.431, 0.2221], ["H", "2a", 0.111, 0.5953, 0.1274], ["H", "2a", 0.3535, 0.9218, 0.0385], ["H", "2a", 0.4847, 0.5933, 0.1855], ["P", "2a", 0.245, 0.5037, 0.4423], ["P", "2a", 0.3814, 0.4095, 0.8087], ["O", "2a", 0.0825, 0.4995, 0.5321], ["O", "2a", 0.1157, 0.4955, 0.775], ["O", "2a", 0.0649, 0.8334, 0.041], ["O", "2a", 0.1859, 0.3187, 0.3652], ["O", "2a", 0.1864, 0.6916, 0.3693], ["O", "2a", 0.2137, 0.4761, 0.1526], ["O", "2a", 0.3553, 0.175, 0.7958], ["O", "2a", 0.4678, 0.466, 0.9345], ["O", "2a", 0.4296, -0.0066, 0.257], ["O", "2a", 0.4752, 0.0027, 0.502]], "relaxed_in": "r²SCAN+rVV10", "starting_structure": "a measured one from the Crystallography Open Database"}, "ground_state": {"method": "r²SCAN+rVV10", "program": "dft", "energy_above_hull_meV_per_atom": 14, "band_gap_eV": 5.31, "magnetic_order": "none"}, "notes_on_the_results": {"notes": ["The gap with spin–orbit coupling is HSE06's, less the 0.02 eV that the coupling takes from the gap in r²SCAN on this structure.", "The remaining notes are on the crystal's structure and ground state.", "The crystal's relaxation moved far from the starting structure."], "on_the_method": {"known_error": "In our tests on 19 crystals other than halides to which it gave over 6 eV, HSE06 missed the measured gap, mostly an edge of absorption, by 0.65 eV on average, and was usually too narrow."}}, "run_times": {"this_property": ["HSE06 single point with band energies (38 atoms, 18 k-points, bands at 9 k-points): 69 s on 16 vCPUs (Intel Xeon).", "r²SCAN single point, 2 runs (38 atoms): 14 s (24 k-points) and 34 s (96 k-points) on 4 vCPUs (AMD EPYC 9R45).", "r²SCAN single point with band energies (38 atoms, 24 k-points, bands at 76 k-points): 22 s on 16 vCPUs (AMD EPYC).", "r²SCAN single point with band energies (38 atoms, 24 k-points, bands at 32 k-points): 27 s on 4 vCPUs (AMD EPYC 9R45).", "r²SCAN+SOC single point with band energies (38 atoms, 24 k-points, with a search for the band edges over many further k-points): 1.9 min on 16 vCPUs (AMD EPYC).", "Together these used 60 vCPU-minutes.", "Of these, the runs added for a study of the band edges with spin–orbit coupling (methods run: r²SCAN, r²SCAN+SOC) used 42 vCPU-minutes.", "A calculation may also rest on runs that weren't added for it."]}}